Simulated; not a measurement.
{"material": "amorphous SiO₂/largely crystalline HfO₂ with an oxide layer of 50% Tb and 50% Tm", "family": "dipole layers between amorphous silica and largely crystalline hafnia", "design": {"dopant": "Tb", "codopant": "Tm", "share": 50}, "added_cations_1e14_per_cm2": {"Tb": 3.63, "Tm": 3.63}, "method": "Learned potentials made this structure. NEP89 quenched the two films, and PET-MAD relaxed them, and then, with every mass set to 25 u, melted the middle of the stack at 5000 K, held it at 3200 K for 4.5 ps, cooled it to 1400 K in 9 ps and then to 100 K, and relaxed it. r²SCAN in our DFT code at 500 eV (PAW, Γ point, dipole correction) then relaxed it for up to 12 steps, towards 0.12 eV/Å. Atoms tagged 0 stayed where the potentials put them, and those tagged 2 moved as one body. The undoped stacks' and crystalline oxides' values were calculated beforehand in our DFT code, with the same PAW files. A threshold shift is the vacuum step of a blank, which is the same stack with a layer of HfO₂, less this stack's. The learned potential is poor for open 4f shells, so it melted Y in place of Tb, and only the DFT relaxation tells the two apart. There Tb is trivalent, with its 4f electrons held in the core, so their levels are left out of the gap. The learned potential is poor for open 4f shells, so it melted Lu in place of Tm, and only the DFT relaxation tells the two apart. There Tm is trivalent, with its 4f electrons held in the core, so their levels are left out of the gap.", "check_against_measurements": "This method missed its check: for six elements, differences between mean shifts were 0.32 V off, where 0.25 was allowed and predicting no change gives 0.44. That supports a large change's direction, and not its size. The other quantities are unchecked. No measured shift was compared for Tb. No measured shift was compared for Tm.", "limits": "There is no silicon channel, gate metal or fixed charge, and the layer was put at the interface by hand. The potentials have no explicit long-range electrostatics. PET-MAD's energies favour large dipoles more than r²SCAN's do, so it probably exaggerates differences between layers. The slab's free faces can set its gap. The melt's height is fixed by an assumed volume for each oxide, which the added thickness mostly repeats.", "note": "This is one small glass. Its step scatters from glass to glass by 0.6 to 1.2 V, depending on the layer, so only the mean of many is a prediction. A state's shares are as our DFT code divides it among the atoms, and another division would give other shares.", "caution": "Some of these results are doubtful; see the notes after them.", "zero_of_the_shifts": "The blank only adds HfO₂ to HfO₂, which should shift nothing, yet its vacuum step lies 0.26 ± 0.05 V from that of the stack with no layer, for an unknown cause. So the zero of these shifts is unsure by about that much, and those from the blank were mostly more negative than the measured ones.", "threshold_shift_of_all_cells_V": {"mean": -0.295, "standard_error": 0.077, "cells": 128, "mean_from_the_stack_with_no_layer": -0.03}, "r2SCAN": {"vacuum_step_hafnia_less_silica_eV": -0.904, "slab_gap_eV": 3.877, "highest_filled_state_shares": {"O": 0.96, "Si": 0.0, "Hf": 0.03, "Tm": 0.01, "Tb": 0.0}, "lowest_empty_state_shares": {"O": 0.41, "Si": 0.0, "Hf": 0.59, "Tm": 0.0, "Tb": 0.0}, "threshold_shift_V": -0.589, "largest_force_left_eV_per_angstrom": 0.252, "dopants": {"Tb": {"effective_coordination_number": 5.2, "oxygen_bond_angstrom": 2.285, "share_of_its_oxygens_on_Si": 0.33, "share_of_its_oxygens_on_Hf": 0.81}, "Tm": {"effective_coordination_number": 5.05, "oxygen_bond_angstrom": 2.213, "share_of_its_oxygens_on_Si": 0.45, "share_of_its_oxygens_on_Hf": 0.68}}, "Si_O_Si_bridges": 40, "oxygens_on_one_Si": 16, "O_O_bonds": 0}, "HSE06_on_that_structure": {"vacuum_step_hafnia_less_silica_eV": -1.02, "slab_gap_eV": 4.925}, "structure_from_the_learned_potentials": {"cell_angstrom": [10.5, 10.5, 29.0], "elements": "O Si Si O O Si Si O O Si O O Si O O O O O Si O O O O O O O O O Si O O Si O O O Si Si O O O Si O O O Si O O Si O O Si Si Si O Si O O O O Si O O Si Si Si O Si Si O O O O Hf Hf O Hf Hf O O O Hf Hf O O O O O O O O O O Hf O O O Hf Hf Hf O O O O O O Hf O Hf O O O O O O O O O Hf Hf Hf O O O Hf O O O Hf O O Hf Hf Hf O O Hf O O Hf O O Hf O Hf O Tm Tb O Tb Tb O O Tm O O O Tm O O Tb O O O Tm", "tags": "10001011111010010011000010101010111011110000100001011100011010100010011012111211221212221212222112122111222112121122222121111112121121222211112211111111111111111111", "positions_angstrom": [[0.046, 0.182, 9.818], [2.773, 7.508, 6.015], [5.548, 6.995, 6.819], [3.584, 1.217, 7.76], [2.383, 1.588, 10.157], [3.217, 6.475, 8.526], [10.38, 4.907, 10.502], [2.254, 0.826, 17.102], [4.469, 10.364, 9.935], [5.14, 9.321, 13.842], [7.524, 2.615, 9.236], [2.497, 7.604, 7.615], [1.081, 0.818, 10.913], [8.548, 8.969, 5.857], [0.393, 4.509, 6.594], [2.009, 9.517, 14.482], [6.854, 7.806, 7.331], [10.115, 5.268, 8.957], [3.808, 1.177, 9.381], [3.948, 9.199, 12.742], [9.142, 8.653, 8.428], [6.147, 5.694, 6.058], [2.276, 0.732, 5.628], [8.913, 0.657, 7.394], [1.209, 4.09, 10.871], [10.33, 0.14, 5.25], [5.408, 7.914, 14.655], [8.212, 4.478, 7.301], [2.343, 9.2, 12.948], [4.796, 1.503, 5.478], [9.126, 4.143, 11.192], [2.027, 4.667, 6.548], [2.772, 6.518, 10.124], [7.221, 3.509, 13.135], [4.741, 2.546, 9.885], [0.05, 9.358, 8.848], [6.1, 3.392, 9.36], [6.368, 9.807, 12.943], [6.223, 6.962, 16.954], [1.74, 10.209, 11.854], [6.69, 4.342, 6.758], [7.545, 0.778, 5.134], [4.416, 7.71, 5.863], [2.776, 3.269, 6.138], [5.836, 4.068, 13.853], [5.593, 3.934, 7.901], [2.401, 5.958, 5.58], [9.656, 5.201, 7.409], [9.346, 6.672, 6.798], [4.885, 2.919, 14.354], [8.824, 0.057, 5.862], [6.187, 5.874, 11.536], [1.43, 7.296, 10.849], [0.953, 8.336, 9.728], [1.202, 10.078, 5.955], [2.55, 5.073, 8.036], [4.798, 6.534, 8.18], [0.155, 6.36, 11.165], [5.123, 5.046, 12.584], [6.364, 1.635, 5.891], [6.126, 4.682, 10.347], [6.475, 1.238, 7.473], [8.42, 4.497, 12.628], [3.366, 1.736, 6.245], [7.773, 1.135, 8.457], [0.888, 9.844, 7.546], [5.867, 1.664, 17.942], [8.456, 7.984, 7.123], [6.737, 3.186, 5.646], [6.842, 0.702, 17.124], [7.478, 0.046, 9.604], [1.851, 8.677, 5.362], [4.572, 6.052, 19.567], [4.651, 2.214, 23.44], [1.399, 8.994, 18.049], [4.671, 9.338, 19.632], [2.989, 9.59, 16.302], [2.9, 1.065, 23.864], [3.062, 4.984, 15.556], [8.613, 3.973, 17.34], [2.898, 10.131, 22.337], [6.404, 10.13, 22.335], [10.166, 10.292, 20.2], [4.651, 3.467, 21.858], [4.547, 9.16, 17.659], [6.403, 8.757, 23.805], [9.901, 8.756, 23.816], [8.162, 8.719, 21.854], [3.988, 5.707, 17.769], [2.899, 6.318, 23.866], [5.887, 7.56, 19.726], [4.651, 0.742, 22.049], [9.898, 4.876, 22.341], [8.15, 5.994, 22.046], [6.402, 1.065, 23.863], [1.312, 3.953, 17.463], [7.863, 7.869, 19.86], [4.65, 7.464, 23.437], [1.24, 0.614, 18.948], [1.143, 8.718, 21.854], [8.153, 3.469, 21.856], [1.408, 6.093, 18.981], [4.792, 2.771, 17.437], [6.939, 2.425, 19.028], [1.15, 0.745, 22.048], [2.898, 4.878, 22.344], [4.65, 5.992, 22.05], [1.374, 7.986, 19.817], [2.317, 2.234, 19.607], [6.402, 3.506, 23.811], [2.618, 3.477, 13.029], [8.153, 0.745, 22.045], [9.637, 4.456, 13.696], [6.213, 5.125, 15.046], [1.15, 3.467, 21.861], [2.897, 8.757, 23.805], [6.401, 6.316, 23.864], [8.153, 2.212, 23.439], [6.401, 4.878, 22.34], [1.804, 5.956, 16.984], [4.652, 8.717, 21.854], [2.921, 7.526, 16.176], [2.688, 10.019, 20.165], [4.678, 6.368, 15.875], [0.99, 2.504, 14.991], [7.973, 6.138, 18.733], [9.837, 4.648, 20.229], [8.152, 7.464, 23.436], [10.329, 2.283, 18.996], [9.896, 3.504, 23.815], [9.819, 8.634, 17.383], [0.712, 3.187, 13.18], [1.147, 7.465, 23.438], [4.661, 10.192, 15.176], [9.898, 6.313, 23.866], [9.901, 10.126, 22.339], [9.901, 1.061, 23.866], [1.148, 5.993, 22.05], [8.069, 4.247, 19.285], [6.612, 9.91, 20.285], [0.271, 1.762, 11.922], [1.147, 3.968, 19.529], [2.901, 3.507, 23.816], [1.15, 2.211, 23.443], [4.908, 0.88, 19.061], [4.312, 2.797, 19.819], [3.323, 4.015, 11.208], [7.623, 5.89, 12.322], [8.382, 0.628, 19.184], [10.217, 2.511, 16.773], [3.102, 4.648, 20.242], [8.439, 8.236, 15.982], [6.492, 9.081, 16.48], [6.142, 4.742, 20.156], [5.85, 7.316, 11.0], [9.883, 7.799, 19.359], [6.126, 9.463, 10.858], [9.965, 0.248, 17.461], [7.98, 9.08, 18.315], [8.1, 6.022, 16.385], [1.88, 7.758, 12.315], [3.351, 7.593, 19.913], [10.488, 6.753, 16.647], [3.253, 2.909, 15.699]]}, "structure_after_r2SCAN": {"cell_angstrom": [10.5, 10.5, 29.0], "elements": "O Si Si O O Si Si O O Si O O Si O O O O O Si O O O O O O O O O Si O O Si O O O Si Si O O O Si O O O Si O O Si O O Si Si Si O Si O O O O Si O O Si Si Si O Si Si O O O O Hf Hf O Hf Hf O O O Hf Hf O O O O O O O O O O Hf O O O Hf Hf Hf O O O O O O Hf O Hf O O O O O O O O O Hf Hf Hf O O O Hf O O O Hf O O Hf Hf Hf O O Hf O O Hf O O Hf O Hf O Tm Tb O Tb Tb O O Tm O O O Tm O O Tb O O O Tm", "tags": "10001011111010010011000010101010111011110000100001011100011010100010011012111211221212221212222112122111222112121122222121111112121121222211112211111111111111111111", "positions_angstrom": [[0.12, 0.162, 9.835], [2.773, 7.508, 6.015], [5.548, 6.995, 6.819], [3.584, 1.217, 7.76], [2.503, 1.507, 10.153], [3.217, 6.475, 8.526], [10.572, 4.795, 10.4], [2.651, 0.798, 16.809], [4.554, 10.295, 9.794], [5.351, 9.38, 13.661], [7.598, 2.615, 9.198], [2.497, 7.604, 7.615], [1.202, 0.79, 10.9], [8.548, 8.969, 5.857], [0.393, 4.509, 6.594], [2.205, 9.44, 14.423], [6.854, 7.806, 7.331], [10.115, 5.268, 8.957], [3.888, 1.14, 9.351], [4.118, 9.16, 12.608], [9.142, 8.653, 8.428], [6.147, 5.694, 6.058], [2.276, 0.732, 5.628], [8.913, 0.657, 7.394], [1.383, 3.924, 10.36], [10.33, 0.14, 5.25], [5.754, 7.973, 14.412], [8.212, 4.478, 7.301], [2.511, 9.161, 12.879], [4.796, 1.503, 5.478], [9.479, 4.002, 11.317], [2.027, 4.667, 6.548], [2.847, 6.521, 10.12], [7.303, 3.385, 12.784], [4.843, 2.486, 9.855], [0.05, 9.358, 8.848], [6.16, 3.356, 9.32], [6.55, 9.908, 12.762], [6.828, 6.811, 16.486], [1.84, 10.158, 11.822], [6.69, 4.342, 6.758], [7.545, 0.778, 5.134], [4.416, 7.71, 5.863], [2.776, 3.269, 6.138], [5.93, 3.928, 13.547], [5.593, 3.934, 7.901], [2.401, 5.958, 5.58], [9.656, 5.201, 7.409], [9.346, 6.672, 6.798], [4.9, 2.784, 13.861], [8.824, 0.057, 5.862], [6.334, 5.852, 11.398], [1.489, 7.265, 10.851], [0.897, 8.253, 9.733], [1.202, 10.078, 5.955], [2.55, 5.073, 8.036], [4.798, 6.534, 8.18], [0.38, 6.162, 11.214], [5.262, 5.067, 12.427], [6.364, 1.635, 5.891], [6.257, 4.682, 10.222], [6.475, 1.238, 7.473], [8.51, 4.445, 12.56], [3.366, 1.736, 6.245], [7.773, 1.135, 8.457], [0.888, 9.844, 7.546], [6.384, 1.529, 17.525], [8.456, 7.984, 7.123], [6.737, 3.186, 5.646], [7.383, 0.569, 16.738], [7.56, 0.047, 9.586], [1.851, 8.677, 5.362], [5.126, 5.958, 19.216], [5.207, 2.095, 23.048], [1.91, 8.897, 17.71], [5.215, 9.218, 19.244], [3.377, 9.48, 16.111], [3.456, 0.946, 23.472], [3.556, 4.874, 15.276], [9.131, 3.806, 17.004], [3.454, 10.012, 21.945], [6.959, 10.011, 21.943], [10.695, 10.147, 19.842], [5.206, 3.348, 21.466], [5.066, 8.958, 17.295], [6.959, 8.638, 23.413], [10.457, 8.637, 23.424], [8.717, 8.6, 21.461], [4.537, 5.637, 17.431], [3.454, 6.199, 23.473], [6.448, 7.45, 19.338], [5.207, 0.623, 21.657], [10.454, 4.757, 21.949], [8.706, 5.876, 21.653], [6.957, 0.946, 23.471], [1.877, 3.77, 17.117], [8.437, 7.679, 19.473], [5.206, 7.345, 23.045], [1.767, 0.534, 18.684], [1.698, 8.599, 21.461], [8.709, 3.35, 21.464], [1.941, 5.963, 18.619], [5.316, 2.638, 17.016], [7.42, 2.297, 18.646], [1.705, 0.626, 21.656], [3.453, 4.759, 21.951], [5.205, 5.873, 21.658], [1.905, 7.851, 19.454], [2.89, 2.127, 19.275], [6.958, 3.387, 23.419], [2.511, 4.064, 12.813], [8.708, 0.626, 21.653], [9.556, 4.487, 13.81], [6.466, 4.889, 14.742], [1.705, 3.348, 21.469], [3.452, 8.638, 23.413], [6.956, 6.198, 23.472], [8.708, 2.093, 23.047], [6.956, 4.76, 21.948], [2.298, 5.823, 16.619], [5.207, 8.598, 21.461], [3.347, 7.415, 15.862], [3.24, 9.907, 19.789], [5.148, 6.291, 15.566], [1.327, 2.508, 14.679], [8.519, 5.981, 18.357], [10.387, 4.538, 19.85], [8.708, 7.345, 23.044], [10.862, 2.155, 18.71], [10.452, 3.385, 23.423], [10.329, 8.506, 16.982], [0.764, 3.352, 13.037], [1.703, 7.346, 23.046], [4.87, 10.277, 14.94], [10.453, 6.194, 23.474], [10.456, 10.007, 21.947], [10.456, 0.942, 23.474], [1.704, 5.874, 21.658], [8.609, 4.113, 18.928], [7.139, 9.833, 19.896], [0.478, 1.796, 11.898], [1.705, 3.852, 19.17], [3.456, 3.388, 23.424], [1.705, 2.092, 23.051], [5.407, 0.735, 18.612], [4.914, 2.689, 19.441], [3.411, 4.119, 10.998], [7.802, 5.838, 12.123], [8.863, 0.465, 18.851], [10.657, 2.281, 16.483], [3.664, 4.531, 19.86], [9.006, 8.136, 15.552], [7.065, 8.922, 16.093], [6.688, 4.611, 19.778], [5.989, 7.283, 10.863], [10.429, 7.662, 18.97], [6.203, 9.423, 10.748], [10.425, 0.099, 17.13], [8.497, 8.898, 17.927], [8.704, 5.812, 15.924], [1.984, 7.732, 12.292], [3.882, 7.474, 19.554], [10.958, 6.564, 16.285], [3.554, 2.765, 15.535]]}, "notes_on_the_results": {"known_limit": "Where our DFT code holds a lanthanide's 4f shell in the core, it uses pslibrary's PAW files with an added f projector. That projector was set by agreement with VASP, so a repeat in VASP isn't wholly independent. "}, "run_times": ["melt and quench of 2 cells with the learned potential PET-MAD, 64 runs (164 atoms): 1,967 to 5,433 s each on 4 vCPUs (AMD EPYC, Intel Xeon).", "r²SCAN relaxation in our DFT code, 128 runs (164 atoms): 155 to 978 s each on 16 vCPUs (AMD EPYC, Intel Xeon).", "HSE06 single point in our DFT code, 4 runs (164 atoms): 608 to 1,750 s each on 16 vCPUs (AMD EPYC, Intel Xeon)."]}